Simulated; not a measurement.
{"material": "amorphous SiO₂/largely crystalline HfO₂ with an oxide layer of 75% Al and 25% Ba", "family": "dipole layers between amorphous silica and largely crystalline hafnia", "design": {"dopant": "Ba", "codopant": "Al", "share": 75}, "added_cations_1e14_per_cm2": {"Al": 5.44, "Ba": 1.81}, "method": "Learned potentials made this structure. NEP89 quenched the two films, and PET-MAD relaxed them, and then, with every mass set to 25 u, melted the middle of the stack at 5000 K, held it at 3200 K for 4.5 ps, cooled it to 1400 K in 9 ps and then to 100 K, and relaxed it. r²SCAN at 500 eV (PAW, Γ point, dipole correction) then relaxed it for up to 12 steps, towards 0.12 eV/Å. Atoms tagged 0 stayed where the potentials put them, and those tagged 2 moved as one body. The undoped stacks' and crystalline oxides' values were calculated beforehand in the DFT code, with the same PAW files. A threshold shift is the vacuum step of a blank, which is the same stack with a layer of HfO₂, less this stack's.", "check_against_measurements": "This method missed its check: for six elements, differences between mean shifts were 0.32 V off, where 0.25 was allowed and predicting no change gives 0.44. That supports a large change's direction, and not its size. The other quantities are unchecked. Measured with Al alone, in other stacks: +40 mV for each 10¹⁴/cm² (Suarez-Segovia et al., IEEE Electron Device Letters), and +0.12 V for 0.56 nm of its oxide (Zheng et al., IEEE Transactions on Electron Devices, 2022). No measured shift was compared for Ba.", "limits": "There is no silicon channel, gate metal or fixed charge, and the layer was put at the interface by hand. The potentials have no explicit long-range electrostatics. PET-MAD's energies favour large dipoles more than r²SCAN's do, so it probably exaggerates differences between layers. The slab's free faces can set its gap. The melt's height is fixed by an assumed volume for each oxide, which the added thickness mostly repeats.", "note": "This is one small glass. Its step scatters from glass to glass by 0.6 to 1.2 V, depending on the layer, so only the mean of many is a prediction. A state's shares are as the DFT code divides it among the atoms, and another division would give other shares.", "zero_of_the_shifts": "The blank only adds HfO₂ to HfO₂, which should shift nothing, yet its vacuum step lies 0.26 ± 0.05 V from that of the stack with no layer, for an unknown cause. So the zero of these shifts is unsure by about that much, and those from the blank were mostly more negative than the measured ones.", "threshold_shift_of_all_cells_V": {"mean": -0.43, "standard_error": 0.08, "cells": 127, "mean_from_the_stack_with_no_layer": -0.165}, "r2SCAN": {"vacuum_step_hafnia_less_silica_eV": -1.463, "slab_gap_eV": 3.914, "highest_filled_state_shares": {"Si": 0.04, "O": 0.94, "Hf": 0.0, "Al": 0.0, "Ba": 0.01}, "lowest_empty_state_shares": {"Si": 0.0, "O": 0.39, "Hf": 0.61, "Al": 0.0, "Ba": 0.0}, "threshold_shift_V": -0.063, "largest_force_left_eV_per_angstrom": 0.082, "dopants": {"Al": {"effective_coordination_number": 3.9, "oxygen_bond_angstrom": 1.773, "share_of_its_oxygens_on_Si": 0.5, "share_of_its_oxygens_on_Hf": 0.5}, "Ba": {"effective_coordination_number": 5.56, "oxygen_bond_angstrom": 2.745, "share_of_its_oxygens_on_Si": 0.58, "share_of_its_oxygens_on_Hf": 0.42}}, "Si_O_Si_bridges": 41, "oxygens_on_one_Si": 14, "O_O_bonds": 0}, "structure_from_the_learned_potentials": {"cell_angstrom": [10.5, 10.5, 29.0], "elements": "Si Si O O Si O Si O Si Si O O O O O O Si O O Si O O Si O O O O O Si O O O O Si O O Si Si O O Si O Si Si O O Si Si O O O O O O Si O O O O O O O Si O O Si O Si Si O O Si O O O Hf Hf O Hf Hf O Hf Hf O O O O O O Hf O O O O O O O O O Hf Hf O O O Hf Hf O O O Hf O O O O Hf O Hf O O Hf Hf O Hf Hf Hf Hf O O O O O Hf O Hf O O O O O Hf O O O Hf O O Al O Ba O O Al Al O O O Ba Al O O Al O Al", "tags": "1010111100011110001000011011000000011001111000111010100111000110000100011122122211121221221112212221211211121222212111221211212111222211212111221111111111111111111", "positions_angstrom": [[0.081, 4.811, 11.135], [3.743, 7.962, 6.34], [9.463, 7.43, 13.998], [6.683, 7.696, 8.235], [0.442, 1.853, 14.418], [1.172, 7.9, 9.62], [7.152, 8.484, 10.999], [2.701, 5.64, 9.37], [7.82, 4.75, 7.393], [2.595, 2.684, 7.669], [5.491, 1.182, 6.506], [2.353, 0.07, 12.551], [2.835, 4.546, 13.932], [4.581, 0.384, 13.582], [6.543, 9.685, 10.085], [7.615, 5.301, 8.911], [2.109, 6.927, 8.649], [10.08, 1.79, 8.506], [6.372, 7.04, 10.619], [6.416, 6.373, 9.119], [4.412, 10.348, 8.468], [3.906, 3.559, 7.988], [4.159, 0.345, 6.932], [1.088, 8.994, 14.748], [6.667, 8.821, 12.514], [9.396, 4.462, 7.23], [3.293, 2.513, 12.346], [4.554, 0.668, 10.942], [6.806, 7.455, 6.623], [1.114, 6.364, 7.517], [6.284, 1.548, 9.003], [2.072, 2.208, 9.106], [2.573, 7.153, 5.488], [4.028, 4.717, 9.109], [5.128, 5.672, 8.456], [10.405, 3.373, 10.401], [10.012, 7.612, 9.694], [6.64, 1.864, 7.437], [7.368, 5.939, 6.368], [1.67, 4.674, 11.606], [0.698, 0.037, 12.194], [10.157, 6.024, 10.114], [0.431, 8.024, 13.608], [9.496, 8.738, 6.695], [3.752, 9.564, 6.04], [1.523, 3.654, 6.996], [3.75, 0.977, 12.285], [0.56, 2.062, 9.732], [4.558, 4.334, 10.552], [0.493, 5.216, 5.3], [1.765, 1.192, 15.099], [6.892, 3.44, 7.16], [10.33, 0.696, 13.404], [9.544, 8.254, 8.256], [1.056, 6.641, 5.925], [8.755, 8.192, 10.671], [6.999, 5.76, 13.357], [0.547, 0.806, 10.788], [3.296, 7.754, 7.904], [2.926, 1.389, 6.779], [8.011, 1.134, 7.04], [0.363, 8.95, 12.238], [2.2, 3.652, 12.762], [10.473, 7.84, 5.743], [5.292, 7.533, 6.007], [9.605, 1.288, 7.012], [10.063, 10.273, 6.63], [5.458, 0.3, 9.634], [0.107, 3.94, 6.292], [7.954, 8.522, 6.153], [10.096, 2.412, 5.903], [6.675, 5.278, 14.891], [6.067, 9.315, 20.131], [3.044, 4.454, 18.648], [2.153, 4.061, 21.883], [8.873, 0.56, 23.265], [2.002, 9.151, 18.372], [4.872, 7.566, 21.69], [3.626, 0.562, 23.274], [6.287, 2.312, 22.164], [2.931, 6.233, 16.096], [9.858, 0.458, 19.314], [2.169, 2.439, 18.182], [10.124, 4.064, 21.679], [3.239, 7.265, 18.378], [10.123, 0.563, 21.683], [4.922, 2.316, 23.641], [8.976, 9.126, 19.102], [4.872, 0.566, 21.687], [1.04, 5.812, 22.165], [0.688, 3.925, 17.844], [3.186, 9.362, 16.645], [3.584, 9.52, 19.503], [10.121, 7.563, 21.68], [2.152, 7.564, 21.885], [0.639, 7.596, 17.917], [10.17, 2.315, 23.639], [7.73, 9.313, 23.689], [7.73, 5.808, 23.694], [2.753, 10.017, 14.821], [6.287, 9.312, 22.167], [6.687, 2.123, 16.156], [8.698, 3.857, 17.695], [2.48, 2.312, 23.7], [9.957, 7.47, 19.654], [7.371, 2.445, 18.236], [0.835, 9.276, 20.053], [2.481, 9.313, 23.699], [5.752, 7.998, 17.78], [3.625, 7.562, 23.276], [7.402, 0.562, 21.873], [4.872, 4.07, 21.689], [2.152, 0.562, 21.886], [0.853, 2.429, 19.971], [1.039, 2.312, 22.168], [5.767, 3.793, 17.861], [4.432, 7.588, 16.36], [5.574, 5.831, 19.975], [10.171, 9.308, 23.639], [8.876, 7.559, 23.266], [9.917, 4.03, 19.506], [7.729, 2.31, 23.688], [4.951, 0.514, 19.606], [4.913, 7.734, 19.553], [1.038, 9.312, 22.168], [1.745, 5.79, 17.837], [7.402, 4.062, 21.874], [9.991, 2.58, 15.461], [6.127, 2.358, 20.015], [1.095, 0.522, 18.086], [7.399, 7.56, 21.881], [3.625, 4.062, 23.276], [10.171, 5.81, 23.636], [8.875, 4.06, 23.264], [0.902, 5.782, 19.898], [3.61, 2.075, 19.51], [4.922, 5.813, 23.651], [8.474, 0.742, 17.591], [2.479, 5.813, 23.696], [4.744, 3.993, 19.562], [0.503, 5.38, 15.899], [8.876, 5.879, 19.379], [4.924, 9.315, 23.645], [6.285, 5.81, 22.172], [5.926, 0.604, 17.937], [4.384, 8.516, 14.494], [5.798, 9.487, 13.892], [0.884, 2.939, 13.307], [8.238, 7.838, 16.658], [6.098, 6.572, 15.683], [1.498, 6.825, 13.497], [7.003, 0.455, 16.523], [8.761, 5.865, 13.564], [9.658, 4.986, 12.429], [8.823, 2.232, 19.694], [6.801, 9.741, 15.314], [4.549, 5.956, 12.333], [1.846, 5.706, 14.79], [5.555, 4.155, 14.978], [3.55, 2.507, 16.723], [9.723, 4.116, 16.25], [8.346, 5.079, 15.253], [5.17, 3.065, 16.307]]}, "structure_after_r2SCAN": {"cell_angstrom": [10.5, 10.5, 29.0], "elements": "Si Si O O Si O Si O Si Si O O O O O O Si O O Si O O Si O O O O O Si O O O O Si O O Si Si O O Si O Si Si O O Si Si O O O O O O Si O O O O O O O Si O O Si O Si Si O O Si O O O Hf Hf O Hf Hf O Hf Hf O O O O O O Hf O O O O O O O O O Hf Hf O O O Hf Hf O O O Hf O O O O Hf O Hf O O Hf Hf O Hf Hf Hf Hf O O O O O Hf O Hf O O O O O Hf O O O Hf O O Al O Ba O O Al Al O O O Ba Al O O Al O Al", "tags": "1010111100011110001000011011000000011001111000111010100111000110000100011122122211121221221112212221211211121222212111221211212111222211212111221111111111111111111", "positions_angstrom": [[0.211, 4.812, 11.106], [3.743, 7.962, 6.34], [9.736, 7.487, 13.992], [6.683, 7.696, 8.235], [0.647, 1.86, 14.364], [1.199, 7.922, 9.605], [7.239, 8.493, 10.95], [2.695, 5.627, 9.339], [7.82, 4.75, 7.393], [2.595, 2.684, 7.669], [5.491, 1.182, 6.506], [2.503, 0.138, 12.532], [2.966, 4.519, 13.885], [4.761, 0.44, 13.562], [6.626, 9.663, 10.001], [7.615, 5.301, 8.911], [2.109, 6.927, 8.649], [10.08, 1.79, 8.506], [6.428, 7.056, 10.613], [6.416, 6.373, 9.119], [4.412, 10.348, 8.468], [3.906, 3.559, 7.988], [4.159, 0.345, 6.932], [1.397, 9.014, 14.693], [6.825, 8.885, 12.459], [9.396, 4.462, 7.23], [3.521, 2.554, 12.289], [4.66, 0.595, 10.933], [6.806, 7.455, 6.623], [1.114, 6.364, 7.517], [6.284, 1.548, 9.003], [2.072, 2.208, 9.106], [2.573, 7.153, 5.488], [4.028, 4.717, 9.109], [5.128, 5.672, 8.456], [10.448, 3.384, 10.388], [10.055, 7.602, 9.675], [6.64, 1.864, 7.437], [7.368, 5.939, 6.368], [1.806, 4.655, 11.533], [0.845, 0.06, 12.192], [10.227, 6.017, 10.097], [0.702, 8.061, 13.566], [9.496, 8.738, 6.695], [3.752, 9.564, 6.04], [1.523, 3.654, 6.996], [3.91, 1.009, 12.265], [0.57, 2.056, 9.732], [4.581, 4.372, 10.553], [0.493, 5.216, 5.3], [1.968, 1.239, 15.085], [6.892, 3.44, 7.16], [10.487, 0.652, 13.447], [9.544, 8.254, 8.256], [1.056, 6.641, 5.925], [8.838, 8.186, 10.67], [7.252, 5.861, 13.31], [0.588, 0.809, 10.793], [3.296, 7.754, 7.904], [2.926, 1.389, 6.779], [8.011, 1.134, 7.04], [0.568, 8.965, 12.196], [2.37, 3.645, 12.676], [10.473, 7.84, 5.743], [5.292, 7.533, 6.007], [9.605, 1.288, 7.012], [10.063, 10.273, 6.63], [5.511, 0.262, 9.6], [0.107, 3.94, 6.292], [7.954, 8.522, 6.153], [10.096, 2.412, 5.903], [6.943, 5.322, 14.825], [6.494, 9.382, 20.028], [3.478, 4.511, 18.51], [2.594, 4.131, 21.783], [9.314, 0.63, 23.165], [2.407, 9.213, 18.306], [5.313, 7.636, 21.589], [4.067, 0.632, 23.174], [6.728, 2.382, 22.064], [3.23, 6.298, 15.982], [10.277, 0.515, 19.22], [2.588, 2.497, 18.092], [10.565, 4.134, 21.578], [3.641, 7.322, 18.282], [10.564, 0.633, 21.582], [5.363, 2.386, 23.541], [9.381, 9.193, 19.034], [5.313, 0.636, 21.586], [1.481, 5.882, 22.064], [1.102, 3.967, 17.75], [3.524, 9.449, 16.581], [4.008, 9.588, 19.407], [10.562, 7.634, 21.579], [2.594, 7.634, 21.784], [1.051, 7.668, 17.838], [10.612, 2.385, 23.539], [8.172, 9.383, 23.588], [8.171, 5.878, 23.593], [3.018, 10.104, 14.785], [6.728, 9.382, 22.066], [7.106, 2.185, 16.032], [9.084, 3.952, 17.638], [2.921, 2.383, 23.6], [10.372, 7.542, 19.563], [7.787, 2.491, 18.134], [1.244, 9.345, 19.972], [2.922, 9.383, 23.599], [6.109, 8.102, 17.669], [4.066, 7.633, 23.176], [7.843, 0.632, 21.773], [5.313, 4.14, 21.589], [2.593, 0.633, 21.786], [1.288, 2.502, 19.887], [1.481, 2.382, 22.068], [6.167, 3.813, 17.744], [4.733, 7.653, 16.293], [5.99, 5.896, 19.852], [10.613, 9.379, 23.539], [9.317, 7.629, 23.165], [10.346, 4.083, 19.417], [8.17, 2.38, 23.588], [5.378, 0.579, 19.511], [5.328, 7.808, 19.451], [1.48, 9.382, 22.067], [2.129, 5.845, 17.765], [7.844, 4.132, 21.774], [10.229, 2.684, 15.357], [6.567, 2.423, 19.914], [1.506, 0.582, 18.016], [7.84, 7.63, 21.781], [4.066, 4.132, 23.175], [10.612, 5.88, 23.536], [9.316, 4.13, 23.164], [1.338, 5.852, 19.804], [4.041, 2.145, 19.414], [5.363, 5.883, 23.55], [8.889, 0.788, 17.47], [2.92, 5.883, 23.595], [5.168, 4.051, 19.451], [0.764, 5.475, 15.85], [9.309, 5.94, 19.316], [5.365, 9.385, 23.545], [6.726, 5.88, 22.072], [6.351, 0.681, 17.84], [4.644, 8.556, 14.432], [6.021, 9.555, 13.85], [1.086, 2.824, 13.14], [8.544, 7.851, 16.609], [6.357, 6.581, 15.653], [1.753, 6.853, 13.407], [7.403, 0.519, 16.41], [9.003, 5.953, 13.531], [9.879, 5.008, 12.453], [9.251, 2.288, 19.587], [7.084, 9.802, 15.228], [4.734, 5.951, 12.387], [2.087, 5.764, 14.727], [5.841, 4.177, 14.862], [3.965, 2.458, 16.629], [10.009, 4.209, 16.152], [8.604, 5.151, 15.202], [5.557, 3.067, 16.201]]}, "run_times": ["melt and quench of 2 cells with the learned potential PET-MAD, 64 runs (163 atoms): 2,420 to 5,878 s each on 4 vCPUs (AMD EPYC, Intel Xeon).", "r²SCAN relaxation, 127 runs (163 atoms): 106 to 1,000 s each on 16 vCPUs (AMD EPYC, Intel Xeon).", "HSE06 single point, 4 runs (163 atoms): 404 to 1,352 s each on 16 vCPUs (AMD EPYC, Intel Xeon)."]}